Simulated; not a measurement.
{"title": "Selective deposition: MoO₂Cl₂ [dichlorodioxomolybdenum] on a layer of the inhibitor EtSH [ethanethiol] on bare TiN(100)", "layer": {"each_molecule_binds_by": "EtSH → C₂H₅S* + ½ H₂", "note": "The layer is taken as given here, whether or not it would form and last at a process's temperature."}, "notation": "A star marks what is bound to the surface, and an inhibitor's group is written as its formula in square brackets.", "series": [{"series": "Selective deposition: MoO₂Cl₂ [dichlorodioxomolybdenum] on a layer of EtSH [ethanethiol] on each surface", "what_changes": "the surface"}, {"series": "Selective deposition: each precursor on a layer of EtSH [ethanethiol] on bare TiN(100)", "what_changes": "the precursor"}, {"series": "Selective deposition: MoO₂Cl₂ [dichlorodioxomolybdenum] on a layer of each inhibitor on bare TiN(100)", "what_changes": "the inhibitor"}], "method": {"slab": "The slab was cut from the bulk crystal, with 4 atomic layers. The lowest 2 are held at the bulk's places. Its pattern was then repeated in a wider cell. Learned potentials proposed the layer's packing. For this record DFT relaxed all but the 80 held atoms of the slab's 232 (Ti₈₀C₁₈H₄₅N₈₀S₉), in a periodic cell of 13.36 by 13.36 Å at 90° (1.78 nm²) that is 30 Å high. Those atoms and that height are the full layer's.", "dft": "Plane-wave PAW DFT, with a cutoff of 540 eV (around which the plane waves fade out), a 2×2 mesh of k-points shifted from Γ by 0.5 and 0.5 of a step, Gaussian smearing of 0.2 eV and a dipole correction. Each gas is one molecule in a box, at the same cutoff. Structures were converged on r²SCAN+rVV10's own forces, to 0.05 eV/Å, or at worst 0.1, unless a doubt says otherwise, by our optimiser, in which a learned potential only chooses the next point. Each energy is then a single point with a search for lower electronic states, magnetic ones included. The values in optB88-vdW and rev-vdW-DF2 are such single points on r²SCAN+rVV10's structures, and not those methods' own minima or saddles.", "search": "The structures were proposed by the potential PET-MAD (PET-MAD-S 1.6, learned from r²SCAN without spin), with D3(BJ) added. For binding, the whole precursor was dropped on the layer from up to 24 starts, and the lowest were briefly annealed with the layer. A reaction's own start counts as bound too, unless the potential's way in to it has a hump that would hinder it. A lower start behind such a hump is noted, or listed as a reaction if it binds by over 1.8 eV. Each search's energies count from the lowest, in DFT, of a few forms of the layer alone, among them any lower one that it had itself made. These reactions were searched, unless a note says otherwise: the sort that is fastest on the clean face and up to two others, at the roomiest places that the layer leaves, and the likeliest of a few sorts of attack on the inhibitor. For each, the precursor was lowered into the layer from up to 24 starts, held with its bonds half made, and annealed. The lowest structures were climbed to saddles, or scanned along those bonds. Where the top was low, the precursor was also drawn back out by stages, to look for a higher point on its way in. DFT then converged the best path's top and its products, but didn't follow the path between them. A saddle has a negative curvature in DFT along the reacting bonds, and may have soft unstable motions besides. Where none was reached, the top is a structure that springs held, without the springs' energy, which can lie above or below the true saddle. Where the way in has a top too, the values are for the one whose free energy at 500 K is estimated to be higher, and each rate takes whichever is higher by its own method and temperature. A second learned potential also annealed some of the best structures, and its structure is used where DFT found that clearly lower. A lower pose or path, or another reaction altogether, may exist.", "states": "All of these are r²SCAN+rVV10's, unless a key names another method. An atom's number is its place in the cell, and a bonded neighbour is any atom within about 1.3 times the sum of the covalent radii, which at a saddle can be a mere contact. Energies count from the surface before the step, with any arriving gas far away. Atoms' moments are Hirshfeld's. The dipole is the whole cell's, and is positive where its positive end is on top. The room above a site is the mean distance to the inhibitors' nearest heavy atom from points 1.5, 3 and 4.5 Å above it, each counted up to 6 Å. Positions are those of the precursor and the atoms that hold it, with the vacuum along +z.", "rates": "Rates are by transition-state theory, from each named method's energies on r²SCAN+rVV10's structures, with a value for each temperature. The spread is the range of the methods' logarithms. rev-vdW-DF2 and optB88-vdW are close kin, so their agreement shows little. Gases are ideal, with their translation, rigid rotation, symmetry number and spin. Vibrations from the clean face are r²SCAN+rVV10's harmonic ones for the same sort of state without the inhibitor, so they leave out any entropy that crowding takes. Estimated vibrations come from a rule of ours, which turns a gas's rigid motions into soft vibrations and is fitted to calculated ones, so their prefactors are only typical ones. On 919 calculated states, most of them outside that fit, it misses the free energy's thermal part by 12% on average (about 13-fold in a rate at 280 °C), and by far more with bulky ligands, so it's shifted to match a like calculated state where there is one. Every site is taken to cover 0.2 nm², to match the calculated one, to ignore its neighbours and to trap each molecule that strikes it while it's empty. Desorption follows from that by detailed balance. “At once” marks a constant over kT/h, about 10¹³ s⁻¹, where this theory fails and no spread is given. A reaction's rate is how fast an unreacted site is converted for good, if that were its only reaction. A product can fall back until its by-product leaves, or until a further step uses it up, which is assumed to take a second. Only the time that a site spends unreacted is counted, so a rate can exceed that step's. The rate includes the wait for a molecule, so it can't exceed the collisions, and methods that all reach that limit may still differ on the barrier. Tunnelling, other conformers and a weakly bound molecule's free gliding are left out, so the spread isn't the whole error. These are single steps on an ideal face, and not rates of growth."}, "known_errors": ["This method's transition states missed our check against measurements: r²SCAN+rVV10 put 18 of 19, mostly of small molecules on silicon and metals, lower against the gas than experiments do, and was off by 0.38 eV on average (76% of their mean size, or 3.7 decades in a rate at 250 °C), and rev-vdW-DF2 by 0.30 eV (59%). A second check judged r²SCAN+rVV10's mean errors by pass marks that we fixed beforehand. Its measurements are mostly of small molecules, and its desorptions mostly of weakly bound ones, near 200 K. The 55 free-energy barriers to desorption from metals were 22% off, mostly too high, which passes, but is no better than guessing one value for all (rev-vdW-DF2 was 30% off, mostly too low, and misses). Without Au and Ag r²SCAN+rVV10's error is 32%, which would miss. The 31 on bare oxides and graphite were 18% off, which passes (rev-vdW-DF2 was 29% off, and misses). The 20 prefactors of desorption were 1.5 decades off, mostly too high, which only just passes, but is no better than guessing one value for all. The 16 free-energy barriers to a first reaction on metals were 26% off, mostly too low, which misses (rev-vdW-DF2 was 26% off, mostly too low, and misses). The 14 free-energy barriers to a layer's decomposition on metals were 51% off, mostly too high, which misses, and is no better than guessing one value for all (rev-vdW-DF2 was 50% off, and misses). The worst was four times too high, in a perfect layer that left its fragments no free site, and 3 more layers gave no value. The 10 chances that a precursor reacts at a collision were 4.2 decades off, too high in 8, which misses, and is no better than guessing one value for all (rev-vdW-DF2 was 4.0 decades off, too high in 8, and misses). About half of those references are our estimates from the dose that saturates a face, whereas the calculation is for its best site. The 12 chances that H₂ or CH₄ reacts at a collision with a metal were 1.6 decades off, too high in 12, which passes (rev-vdW-DF2 was 1.0 decades off, too high in 10, and passes). The 43 full layers' densities were 27% off, which misses. On metals the outcome was right for 42 of 43 molecules that react on heating, and 18 of 27 that leave whole, which misses. Another 5 of its slowest cases hadn't ended. No rate was checked for a precursor of Mo, Ru or Hf, on a native oxide, or for any precursor on a layer.", "The layer is one packing in a small periodic cell, on an ideal slab, and a missing molecule repeats in every cell. A real layer has a range of gaps, and boundaries and dirt, and can spread aside to make room. A co-reactant can also change it, as by hydrolysing a silane's remaining ligands. So these numbers don't say whether a real film grows. No barrier in a layer has been checked against a measurement.", "Forty cases on layers were searched again, from another seed and with twice the effort. In r²SCAN+rVV10, 76 bound states moved by 0.06 eV on average (5% of the binding), and three were lower by 0.2 to 0.9 eV. 126 reactions' tops moved by 0.15 eV (13% of their mean distance from the gas's level): 12 were lower by 0.2 to 1.3 eV, and 14 higher by 0.2 to 1.0. So the fastest rate at 250 °C moved over a hundredfold on 17 of 75 faces. Both searches share their potentials and their rules for sites, and can miss the same path.", "Outside the rates, energies are electronic ones, extrapolated to no smearing, with no zero-point, thermal or entropy terms and no spin–orbit coupling. They hold for this slab and coverage, and the slab's size wasn't varied for this case.", "These are calculated steps on ideal slabs, and no forecast of whether or where a film grows, even where the methods agree. A rule that we built on such steps called 22 of 50 published cases of selective deposition rightly (44%), where always saying “no selectivity” gets 25."], "on_the_full_layer": {"the_layer_alone": {"room_above_the_roomiest_site_Å": 2.4, "work_function_eV": 4.13, "dipole_e_Å": -1.6}, "binding": {"value": {"quantity": "adsorption energy of the whole precursor, which is negative where it binds", "eV": {"r²SCAN+rVV10": -0.29, "optB88-vdW": -0.36, "rev-vdW-DF2": -0.24}, "agreement": "The slab's 3 methods with dispersion agree on the sign, and span 0.12 eV, or 41% of r²SCAN+rVV10's value."}, "held_by": "no bond or hydrogen bond, going by distances", "shortest_distances_Å": {"its Mo to an inhibitor's H": 3.21}, "height_of_its_Mo_above_the_undisturbed_layer's_highest_heavy_atom_Å": 2.8, "bader_charge_of_the_bound_molecule_e": -0.17}, "reactions": [{"sort": "scission of its Mo–Cl bond", "equation": "MoO₂Cl₂ → MoO₂Cl* + Cl*", "outcome": "DFT relaxed its product. The learned potential's path was highest only beyond that.", "doubts": ["Some of these results are doubtful; see the notes after them."], "values": [{"quantity": "reaction energy with all the products on the surface, from the layer and the gas apart", "eV": {"r²SCAN+rVV10": -2.08, "optB88-vdW": -1.76, "rev-vdW-DF2": -1.47}, "agreement": "The slab's 3 methods with dispersion agree on the sign, and span 0.61 eV, or 29% of r²SCAN+rVV10's value."}], "states": [{"state": "the products on the surface", "energy_eV": -2.08, "lengths_Å": {"Mo233–Cl236": 2.75, "Cl236–Ti121": 2.4}, "height_of_its_Mo_above_the_undisturbed_layer's_highest_heavy_atom_Å": -1.1, "bonded_neighbours_Å": {"Ti121": "N150 2.07, N156 2.08, N151 2.11, N157 2.11, N101 2.11, Cl236 2.40", "Mo233": "O235 1.67, O234 1.88, Cl237 2.35, Cl236 2.75, S163 2.36", "Cl236": "Ti121 2.40, Mo233 2.75"}, "bader_charges_e": {"Ti121": 1.97, "Mo233": 2.18, "Cl236": -0.67}, "moments_muB": {"cell": 0.97, "Ti121": 0.0, "Mo233": 0.72, "Cl236": 0.0}, "work_function_eV": 4.45, "dipole_e_Å": -1.94}], "notes_on_the_results": {"doubts": ["No top was located before its product, and none is given. A constrained structure beyond that product stands in for one in its rates, which would be about the same without it.", "Bonds that the equation doesn't show have changed in the products on the surface (Ti124–S163 parted), and its energy includes that."]}}, {"sort": "an attack at the S that anchors the inhibitor, with a ligand going to the face's Ti", "equation": "[C₂H₅S]* + MoO₂Cl₂ → Cl* + [C₂H₅S]MoO₂Cl", "outcome": "No barrier to the change of bonds was calculated, since in the learned potential this path's top lay over 0.4 eV under the gas, and the precursor didn't stay whole at its start.", "doubts": ["Some of these results are doubtful; see the notes after them."], "values": [{"quantity": "reaction energy with its last product in the gas, from the layer and the gas apart", "eV": {"r²SCAN+rVV10": -0.16, "optB88-vdW": -0.08, "rev-vdW-DF2": -0.13}, "agreement": "The slab's 3 methods with dispersion agree on the sign, and span 0.08 eV, or 50% of r²SCAN+rVV10's value."}], "states": [{"state": "the surface without what leaves", "energy_eV": -0.16, "lengths_Å": {"Cl236–Ti134": 2.31}, "bonded_neighbours_Å": {"Ti134": "N147 2.09, N146 2.10, N151 2.12, N152 2.13, N114 2.22, Cl236 2.31", "Cl236": "Ti134 2.31"}, "bader_charges_e": {"Ti134": 1.99, "Cl236": -0.65}, "work_function_eV": 4.23, "dipole_e_Å": -1.7}], "positions_Å": {"the surface without what leaves": "N114 1.34 4.01 10.26; Ti134 1.33 4.00 12.48; N146 -0.64 4.69 12.30; N147 2.02 5.96 12.27; N151 0.67 1.99 12.30; N152 3.35 3.33 12.32; Cl236 1.22 3.80 14.78"}, "notes_on_the_results": {"doubts": ["The surface without what leaves was built afresh from the undisturbed layer, which gave a lower form than the search's own. No path to that form was searched.", "In the learned potential its products didn't keep the equation's bonds while they lay together on the surface, so only their energy apart is given."]}}], "rates": {"celsius": [250, 400, 550], "gas_pressure_Pa": 10, "log10_collisions_with_a_site_per_second": [4.2, 4.2, 4.1], "the_whole_molecule": {"vibrations": "estimated", "entropy_of_adsorption_J_per_mol_K_at_400_C_and_1_bar": -163, "desorption": {"log10_rate_constant_per_second": {"r²SCAN+rVV10": ["at once", "at once", "at once"], "rev-vdW-DF2": ["at once", "at once", "at once"], "optB88-vdW": ["at once", "at once", "at once"]}}, "log10_share_of_sites_taken_if_it_did_not_react": {"r²SCAN+rVV10": [-10.8, -11.2, -11.4], "rev-vdW-DF2": [-11.3, -11.6, -11.7], "optB88-vdW": [-10.1, -10.7, -11.0], "spread": [1.2, 0.9, 0.7]}}, "reactions": [{"equation": "MoO₂Cl₂ → MoO₂Cl* + Cl*", "note": "A constrained structure stands in for its transition state, so its rate is rough. By r²SCAN+rVV10 at 400 °C its product mostly falls back, so its rate rests on the assumed further step, and would be higher if that is quicker.", "vibrations": "from the clean face and estimated", "log10_rate_per_site_per_second_if_it_were_the_only_reaction": {"r²SCAN+rVV10": [4.1, 0.7, -2.0], "rev-vdW-DF2": [-0.9, -3.9, -5.7], "optB88-vdW": [1.9, -1.7, -3.9], "spread": [5.0, 4.6, 3.7]}}, {"equation": "[C₂H₅S]* + MoO₂Cl₂ → Cl* + [C₂H₅S]MoO₂Cl, where the inhibitor's group is in square brackets", "note": "No barrier was found on the path to its product, so its rate is an upper limit.", "vibrations": "estimated", "log10_chance_that_a_colliding_molecule_reacts_before_it_leaves": {"r²SCAN+rVV10": [0.0, 0.0, 0.0], "rev-vdW-DF2": [0.0, 0.0, 0.0], "optB88-vdW": [0.0, 0.0, 0.0], "spread": [0.0, 0.0, 0.0]}, "log10_rate_per_site_per_second_if_it_were_the_only_reaction": {"r²SCAN+rVV10": [4.2, 4.2, 4.1], "rev-vdW-DF2": [4.2, 4.2, 4.1], "optB88-vdW": [4.2, 4.2, 4.1], "spread": [0.0, 0.0, 0.0]}}]}}, "on_the_layer_with_one_molecule_missing": {"the_layer_alone": {"room_above_the_roomiest_site_Å": 3.3, "work_function_eV": 4.16, "dipole_e_Å": -1.63}, "binding": {"doubts": ["Some of these results are doubtful; see the notes after them."], "value": {"quantity": "adsorption energy of the whole precursor, which is negative where it binds", "eV": {"r²SCAN+rVV10": -3.15, "optB88-vdW": -2.75, "rev-vdW-DF2": -2.45}, "agreement": "The slab's 3 methods with dispersion agree on the sign, and span 0.70 eV, or 22% of r²SCAN+rVV10's value."}, "held_by": "bonding of its O to the face's Ti and bonding of its Mo to an inhibitor's S", "shortest_distances_Å": {"its Mo to an inhibitor's S": 2.61, "its O to the face's Ti": 1.9}, "height_of_its_Mo_above_the_undisturbed_layer's_highest_heavy_atom_Å": -1.6, "bader_charge_of_the_bound_molecule_e": -1.2, "notes": ["optB88-vdW's values are less sure, since the program warned of the bound precursor (density in vacuum).", "rev-vdW-DF2's values are less sure, since the program warned of the bound precursor (density in vacuum)."], "notes_on_the_results": {"doubts": ["The search moved inhibitors by up to 1.7 Å across the face, and the energies include that. No barrier to those moves was calculated, so the layer may block more than this shows.", "The program warned of the electronic state or energy of the bound precursor (density in vacuum)."]}}, "reactions": [{"sort": "scission of its Mo–Cl bond", "equation": "MoO₂Cl₂ → MoO₂Cl* + Cl*"}], "not_searched": ["No further reaction was searched, since in the learned potential the precursor reacts freely with the face itself."], "rates": {"celsius": [250, 400, 550], "gas_pressure_Pa": 10, "log10_collisions_with_a_site_per_second": [4.2, 4.2, 4.1], "the_whole_molecule": {"vibrations": "estimated", "entropy_of_adsorption_J_per_mol_K_at_400_C_and_1_bar": -214, "desorption": {"log10_prefactor_per_second_at_400_C": 19.1, "arrhenius_activation_energy_eV_at_400_C": {"r²SCAN+rVV10": 3.08, "rev-vdW-DF2": 2.37, "optB88-vdW": 2.68}, "log10_rate_constant_per_second": {"r²SCAN+rVV10": [-10.6, -3.9, 0.2], "rev-vdW-DF2": [-3.8, 1.3, 4.6], "optB88-vdW": [-6.7, -1.0, 2.7], "spread": [6.8, 5.2, 4.4]}}, "log10_share_of_sites_taken_if_it_did_not_react": {"r²SCAN+rVV10": [0.0, 0.0, 0.0], "rev-vdW-DF2": [0.0, 0.0, -0.6], "optB88-vdW": [0.0, 0.0, 0.0], "spread": [0.0, 0.0, 0.6]}}, "reactions": [{"equation": "MoO₂Cl₂ → MoO₂Cl* + Cl*"}]}}, "run_times": ["annealing of the layer with the learned potential PET-MAD and D3(BJ), 2 runs (224 to 232 atoms): 470 to 488 s each on 16 vCPUs (Intel Xeon).", "search for the precursor's poses on the layer with the learned potential PET-MAD and D3(BJ), 2 runs (229 to 237 atoms): 776 to 994 s each on 16 vCPUs (Intel Xeon).", "search for the precursor's reaction in the layer with the learned potential PET-MAD and D3(BJ), 3 runs (229 to 237 atoms): 4,641 to 5,847 s each on 16 vCPUs (AMD EPYC).", "r²SCAN+rVV10 relaxation of a molecule in the DFT code, with the learned potential PET-MAD choosing the steps, 2 runs (5 to 12 atoms): 22 to 29 s each on 8 vCPUs (AMD EPYC).", "r²SCAN+rVV10 single point of a molecule in the DFT code, with a search for lower electronic states, 2 runs (5 to 12 atoms): 33 to 124 s each on 8 vCPUs (AMD EPYC, Intel Xeon).", "r²SCAN+rVV10 relaxation, with the learned potential PET-MAD choosing the steps, 6 runs (229 to 237 atoms): 201 to 851 s each on 32 vCPUs (AMD EPYC, Intel Xeon).", "anneals by molecular dynamics, and relaxations with a learned potential, and not DFT, 6 runs (229 to 237 atoms): 162 to 203 s each on one shared H100.", "r²SCAN+rVV10 single point, with a search for lower electronic states, 8 runs (225 to 237 atoms): 747 to 4,337 s each on 32 vCPUs (AMD EPYC, Intel Xeon).", "r²SCAN+rVV10 relaxation, with the learned potential PET-MAD choosing the steps, 8 runs (224 to 232 atoms): 196 to 1,341 s each on 16 vCPUs (AMD EPYC, Intel Xeon).", "r²SCAN+rVV10 single point, with a search for lower electronic states, 5 runs (224 to 232 atoms): 1,064 to 2,813 s each on 16 vCPUs (AMD EPYC, Intel Xeon).", "r²SCAN+rVV10 held relaxation, with the learned potential PET-MAD choosing the steps, 3 runs (237 atoms): 222 to 985 s each on 32 vCPUs (AMD EPYC, Intel Xeon).", "a run of the DFT code that needed more memory, 5 runs (225 atoms): 312 to 1,223 s each on 16 vCPUs (AMD EPYC, Intel Xeon).", "rev-vdW-DF2 single point, with a search for lower electronic states, 4 runs (224 to 232 atoms): 599 to 1,908 s each on 16 vCPUs (AMD EPYC, Intel Xeon).", "optB88-vdW single point, with a search for lower electronic states, 5 runs (224 to 232 atoms): 599 to 2,310 s each on 16 vCPUs (AMD EPYC, Intel Xeon).", "rev-vdW-DF2 single point of a molecule in the DFT code, with a search for lower electronic states, 2 runs (5 to 12 atoms): 16 to 98 s each on 8 vCPUs (AMD EPYC, Intel Xeon).", "optB88-vdW single point of a molecule in the DFT code, with a search for lower electronic states, 2 runs (5 to 12 atoms): 15 to 104 s each on 8 vCPUs (AMD EPYC, Intel Xeon).", "rev-vdW-DF2 single point, with a search for lower electronic states, 6 runs (225 to 237 atoms): 280 to 914 s each on 32 vCPUs (Intel Xeon).", "optB88-vdW single point, with a search for lower electronic states, 5 runs (225 to 237 atoms): 307 to 2,601 s each on 32 vCPUs (AMD EPYC, Intel Xeon).", "r²SCAN+rVV10 search for a saddle in the DFT code, with the learned potential PET-MAD choosing the steps (229 atoms): 5,024 s on 16 vCPUs (Intel Xeon)."]}